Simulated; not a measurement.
{"formula": "KSrPtO3", "space_group": "C2/m", "property": "orbital make-up of the electronic states", "method": {"name": "r²SCAN, with Löwdin's projections of the states", "program": "our DFT code", "known_error": "In our tests on 61 crystals, our DFT code and VASP agreed within 0.05 eV on a centre and 1 point on a share nine times in ten, but another choice of orbitals often changes a share by 10 to 60% of itself, and typically moves a centre by 0.1 eV, or by 0.3 for an early metal's d and 0.7 for a metal's p."}, "notes": ["Our DFT code projects the states on free atoms' orbitals, made orthogonal by Löwdin's method, and our own script averages over energy, so counts and shares are approximate.", "A shell's centre is the mean energy of the middle 80% of its filled states, over all its element's atoms, and its marks are the means around their 10% and 90% points. Its count includes its share of the bonds, so a formally empty shell has one too.", "What a shell has below the lowest energy that is counted, as in the 2s bands of N, O and F, is left out, so its count can be short.", "Energies are from the Fermi level, and states are counted down to −12 eV, or −17 for K 3p. A shell may have gaps between its marks, so its centre is a mean and needn't be a level. Weight in a distant band can pull a mark far out, and the centre too.", "Densities of states are of both spins, and are converged to about 5%, except beside narrow peaks and in dips. Those at the Fermi level are averaged over about 0.1 eV, so beside a steep edge they take in its tail.", "The empty d shell of K isn't projected on, though those of Ca, Sr and Ba are. So the other atoms' figures take in part of that weight, and can read up to about a fifth higher than they would beside one of those three.", "The rest of the states lies in shells that aren't named, such as most elements' outer s, or in no orbital, as between the atoms. Most metals' empty p shells aren't projected on, so their neighbours' counts and shares take in part of that weight.", "The empty d shell of Sr is projected on for the shares, and not for the counts.", "The d shell of Sr is wide enough to take in part of the neighbours' states, so its weight at the Fermi level can be too high.", "These states are calculated without spin–orbit coupling, which would split Pt 5d.", "The remaining notes are on the crystal's structure and ground state.", "Without a U, r²SCAN can turn an insulating oxide or halide with moments into a metal.", "The magnetic orders were compared without spin–orbit coupling, which is strong on Pt, and can change which is lowest.", "r²SCAN can give a metal moments that are too large, or that the real one lacks, and can choose the wrong order."], "caution": "The crystal's structure or ground state is in some doubt; see the notes after the results.", "structure": {"cell": {"a": 13.623, "b": 3.878, "c": 7.603, "beta": 105.79}, "sites": [["K", "4i", 0.1476, 0, 0.0687], ["Sr", "4i", 0.1566, 0, 0.5839], ["Pt", "4i", 0.496, 0, 0.7266], ["O", "4i", 0.0045, 0, 0.2861], ["O", "4i", 0.3429, 0, 0.6441], ["O", "4i", 0.3525, 0, 0.2015]], "relaxed_in": "r²SCAN", "starting_structure": "a calculated one from the Alexandria database"}, "values": {"filled_shells": {"K 3p": {"electrons_per_atom": 6.0, "centre_eV": -12.98, "lower_mark_eV": -13.1, "upper_mark_eV": -12.9}, "Pt 5d": {"electrons_per_atom": 8.0, "centre_eV": -3.45, "lower_mark_eV": -6.2, "upper_mark_eV": -0.5}, "O 2p": {"electrons_per_atom": 5.1, "centre_eV": -3.01, "lower_mark_eV": -6.0, "upper_mark_eV": -0.7}}, "states_at_the_fermi_level_per_eV_per_atom": 0.45, "mean_states_per_eV_per_atom_in_ranges_from_the_fermi_level": {"−1.5 to 0 eV": 0.54, "−0.3 to 0 eV": 0.7, "0 to 0.3 eV": 0.31, "0 to 1.5 eV": 0.13}, "shares_at_the_fermi_level_percent": {"O 2p": 54, "Pt 5d": 41, "Sr 4d": 2, "the rest": 3}, "states_at_the_fermi_level_per_eV_per_atom_of_its_element": {"Sr 4d": 0.056, "Pt 5d": 1.08, "O 2p": 0.49}}, "ground_state": {"method": "r²SCAN", "program": "our DFT code", "energy_above_hull_meV_per_atom": 60, "magnetic_order": "antiferromagnetic", "kind_of_order_is_decided_in_this_method": false}, "notes_on_the_results": {"notes": ["Within 1.5 eV of the Fermi level the density of states, per eV and atom and averaged over about 0.1 eV, is highest (0.90) at −0.35 eV. It stays above half of that from −0.88 to −0.03 eV. Unaveraged, it is under 0.002, as in a gap or a very light band, from about +0.67 to +1.12 eV.", "The remaining notes are on the crystal's structure and ground state.", "The magnetic order is undecided, since the lowest states are too close to rank with confidence.", "Spin–orbit coupling takes the ground state's largest spin moment from 0.38 to 0.23 μB."]}, "run_times": {"this_property": ["Our DFT code, r²SCAN single point with density of states, 2 runs (24 atoms, 10×10×10 k-mesh, 18×18×18 k-mesh for the density of states, spin-polarised): 17 to 18 min each on 16 vCPUs (Intel Xeon).", "Of these, the runs added for the analysis of the shells (methods run: r²SCAN) used 4.8 vCPU-hours.", "Of these, the runs added for the analysis of the Fermi level (methods run: r²SCAN) used 4.6 vCPU-hours.", "A calculation may also rest on runs that weren't added for it."]}}